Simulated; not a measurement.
{"formula": "EuZnSbF", "space_group": "P4/nmm", "property": "Mössbauer parameters", "of": {"nucleus": "151Eu"}, "method": {"name": "r²SCAN", "program": "dft", "known_error": "In our tests its isomer shifts missed 26 measured ones by 1.3 mm/s on average, of a range of 14."}, "notes": ["The parameters are for atoms at rest. Velocities are for the γ ray of 21.54 keV. The coupling is eQVzz, for the ground level's tabulated quadrupole moment Q of +903 mb (Stone, IAEA, INDC(NDS)-0833, 2021).", "The isomer shift is against EuF₃, from the density at the nucleus by a straight line that is fitted to the measured shifts of 26 sites. It spreads the shifts of Eu(II) about half as widely again as they are measured. For Eu(III) it has held only in oxides and a fluoride. Beside Cl and Br, r²SCAN left that ion partly divalent, and its shift 4 mm/s too low. We haven't compared this nucleus's calculated couplings with measured ones.", "Spin–orbit coupling is left out, which can move the gradients at and beside Eu and Sb. In our tests it moved some heavy elements' by next to nothing, and Bi's in Bi₂Se₃ by over half.", "The gradients are those of the magnetic state, whose order, uneven filling of the orbitals or slight distortion can give a site a gradient or an asymmetry that the structure's symmetry forbids.", "The remaining notes are on the crystal's structure and ground state.", "r²SCAN can make the volume of a compound of divalent Eu 5% too small.", "r²SCAN puts europium's filled 4f states too high, so the real gap may be much wider than r²SCAN's.", "r²SCAN can choose the wrong magnetic order, or give one to a crystal that really has none."], "caution": "The crystal's structure or ground state is in some doubt; see the notes after the results.", "values": {"sites": {"Eu": {"isomer_shift_mm_per_s": -13.5, "quadrupole_coupling_mm_per_s": 8.93, "Vzz_1e21_V_per_m2": 7.1, "asymmetry": 0.01, "Vzz_axis": "along c"}}}, "structure": {"origin_choice": 2, "cell": {"a": 4.271, "c": 9.325}, "sites": [["Eu", "2c", 0.25, 0.25, 0.3564], ["Zn", "2a", 0.75, 0.25, 0], ["Sb", "2c", 0.25, 0.25, 0.8188], ["F", "2b", 0.75, 0.25, 0.5]], "relaxed_in": "r²SCAN", "starting_structure": "a calculated one from the Open Quantum Materials Database"}, "ground_state": {"method": "r²SCAN", "program": "dft", "energy_above_hull_meV_per_atom": 0, "magnetic_order": "antiferromagnetic", "kind_of_order_is_decided_in_this_method": false}, "notes_on_the_results": {"notes": ["No hyperfine field is given, since in our tests at Eu and Gd its contact part was 3 to 8 times the whole measured field.", "The remaining notes are on the crystal's structure and ground state.", "Going by its formulas, the lowest mixture of competing phases holds more trivalent Eu than the crystal does. r²SCAN binds that ion too weakly, and so puts the crystal too low against that mixture.", "The magnetic order is undecided, since the lowest states are too close to rank with confidence."]}, "run_times": {"this_property": ["r²SCAN single point with electric field gradients, 2 runs (16 atoms, spin-polarised): 60 s (256 k-points) and 2.3 min (576 k-points) on 16 vCPUs (AMD EPYC)."]}}